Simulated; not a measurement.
{"formula": "CsFeF3", "space_group": "C2/c", "property": "electronic permittivity and Born charges", "method": {"name": "HSE06 perturbation theory, with the ions held, on the structure from r²SCAN+U (U = 2.5 eV on Fe), in its magnetic order", "program": "dft", "known_error": "In our tests of HSE06 on 15 magnetic insulators, beside four in which it gave no value or didn't finish, the electronic permittivity was typically 6% from the measured one, and no crystal's mean error was much over 10%, except in two compounds of Eu, whose values were 20 and 51% too high."}, "notes": ["The indices and the reflectance, at normal incidence, hold well below the gap and above the vibrations, and the polarisability is by Clausius and Mossotti's relation. A single permittivity is a mean over directions, and the single index and the reflectance follow from the mean electronic permittivity. The principal indices are listed lowest first, and the birefringence is their spread.", "Tensors have x along a and y in the plane of a and b, and a Born tensor is that of the atom at its site's listed position, with a row for each direction of the field. An element's sites are numbered in the structure's order.", "The structure's stability wasn't tested in HSE06.", "The remaining notes are on the crystal's structure and ground state.", "In our tests on five chlorides and bromides, the gap in r²SCAN with a U was up to 1.5 eV too narrow. We have tested no fluoride, whose gap may be several eV too narrow.", "r²SCAN+U can choose the wrong magnetic order, or give one to a crystal that really has none.", "With a U, an order of the d orbitals can distort a crystal far more than it really does."], "values": {"electronic_permittivity": 2.45, "refractive_index": 1.57, "principal_refractive_indices": [1.563, 1.565, 1.57], "birefringence": 0.007, "reflectance_below_the_gap": 0.049, "electronic_polarisability_Å3_per_formula_unit": 6.36, "electronic_permittivity_tensor": [[2.44, 0, 0], [0, 2.45, 0], [0, 0, 2.46]], "born_charges_e": [{"site": "Cs1", "mean": 1.38, "tensor": [[1.4, 0, 0], [0, 1.39, 0], [0, 0, 1.35]]}, {"site": "Cs2", "mean": 1.39, "tensor": [[1.42, 0, -0.01], [0, 1.4, 0.02], [-0.01, 0.02, 1.35]]}, {"site": "Fe1", "mean": 2.41, "tensor": [[2.47, 0.09, -0.13], [0.09, 2.43, -0.04], [-0.14, -0.04, 2.33]]}, {"site": "Fe2", "mean": 2.27, "tensor": [[2.21, -0.11, 0.11], [-0.11, 2.15, -0.03], [0.12, -0.04, 2.45]]}, {"site": "F1", "mean": -1.21, "tensor": [[-1.02, 0, -0.02], [0, -1.29, 0], [-0.02, 0, -1.34]]}, {"site": "F2", "mean": -1.25, "tensor": [[-1.01, 0, 0], [0.01, -1.53, -0.31], [0, -0.34, -1.21]]}, {"site": "F3", "mean": -1.21, "tensor": [[-1.22, 0.12, -0.03], [0.12, -1.06, 0], [-0.02, 0, -1.35]]}, {"site": "F4", "mean": -1.25, "tensor": [[-1.42, -0.24, 0.3], [-0.24, -1.12, 0.19], [0.32, 0.2, -1.22]]}, {"site": "F5", "mean": -1.24, "tensor": [[-1.41, -0.24, -0.3], [-0.24, -1.11, -0.19], [-0.33, -0.2, -1.19]]}]}, "structure": {"cell": {"a": 6.135, "b": 10.73, "c": 14.889, "beta": 90.57}, "sites": [["Cs", "4e", 0, 0.0062, 0.25], ["Cs", "8f", 0.0036, 0.3315, 0.5962], ["Fe", "4a", 0, 0, 0], ["Fe", "8f", 0.0025, 0.3375, 0.1522], ["F", "4e", 0, 0.4827, 0.25], ["F", "8f", 0.0031, 0.1682, 0.0777], ["F", "8f", 0.2144, 0.2673, 0.2443], ["F", "8f", 0.2371, 0.0791, 0.9249], ["F", "8f", 0.2391, 0.4151, 0.419]], "relaxed_in": "r²SCAN+U (U = 2.5 eV on Fe)", "starting_structure": "a measured one from the Crystallography Open Database"}, "ground_state": {"method": "r²SCAN+U", "program": "dft", "energy_above_hull_meV_per_atom": 0, "magnetic_order": "ferrimagnetic"}, "notes_on_the_results": {"notes": ["The remaining notes are on the crystal's structure and ground state.", "The crystal's relaxation began in space group P6_3/mmc with 30 atoms in the primitive cell, and didn't keep that symmetry."]}, "run_times": {"this_property": ["HSE06 single point (30 atoms, 9 k-points, spin-polarised): 8.0 min on 16 vCPUs (Intel Xeon).", "HSE06 DFPT permittivity and Born charges with their ground state (30 atoms, 9 k-points, further k-points of its own for the field's response, spin-polarised): 7.2 min on 32 vCPUs (Intel Xeon).", "Together these used 6.0 vCPU-hours."]}}